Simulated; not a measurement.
{"formula": "Sr2Pd3ZnGa4", "space_group": "P-4m2", "property": "electric field gradients and quadrupole couplings", "method": {"name": "r²SCAN", "program": "our DFT code", "known_error": "In our tests on 74 crystals, 83 quadrupole couplings of various elements lay typically 10% from the measured ones, and within 25% four times in five, though small ones can be far off."}, "notes": ["The gradients are for atoms at rest. Vzz is the tensor's principal value of largest size. A coupling is the size of eQVzz/h, for the isotope's tabulated quadrupole moment Q (Stone, IAEA, INDC(NDS)-0833, 2021). A site's number counts its element's sites in the structure's order."], "caution": "Some of these results are doubtful; see the notes after them.", "values": {"sites": {"Sr": {"Vzz_1e21_V_per_m2": 2.21, "asymmetry": 0.13, "isotope": "87Sr", "quadrupole_coupling_size_MHz": 16.3, "highest_NQR_line_MHz": 2.71}, "Pd1": {"Vzz_1e21_V_per_m2": 6.88, "asymmetry": 0.0, "isotope": "105Pd", "quadrupole_coupling_size_MHz": 110, "highest_NQR_line_MHz": 33.0}, "Pd2": {"Vzz_1e21_V_per_m2": -2.31, "asymmetry": 0.12, "isotope": "105Pd", "quadrupole_coupling_size_MHz": 36.8, "highest_NQR_line_MHz": 11.0}, "Zn": {"Vzz_1e21_V_per_m2": 0.93, "asymmetry": 0.0, "isotope": "67Zn", "quadrupole_coupling_size_MHz": 2.76, "highest_NQR_line_MHz": 0.827}, "Ga1": {"Vzz_1e21_V_per_m2": -1.25, "asymmetry": 0.0, "Vzz_axis": "along c", "isotope": "69Ga", "quadrupole_coupling_size_MHz": 5.18, "highest_NQR_line_MHz": 2.59}, "Ga2": {"Vzz_1e21_V_per_m2": -1.87, "asymmetry": 0.0, "Vzz_axis": "along c", "isotope": "69Ga", "quadrupole_coupling_size_MHz": 7.74, "highest_NQR_line_MHz": 3.87}, "Ga3": {"Vzz_1e21_V_per_m2": 0.82, "asymmetry": 0.69, "Vzz_axis": "at right angles to c", "isotope": "69Ga", "quadrupole_coupling_size_MHz": 3.4, "highest_NQR_line_MHz": 1.83}}}, "structure": {"cell": {"a": 4.41, "c": 10.302}, "sites": [["Sr", "2g", 0, 0.5, 0.2478], ["Pd", "1a", 0, 0, 0], ["Pd", "2g", 0, 0.5, 0.6268], ["Zn", "1b", 0.5, 0.5, 0], ["Ga", "1c", 0.5, 0.5, 0.5], ["Ga", "1d", 0, 0, 0.5], ["Ga", "2g", 0, 0.5, 0.8746]], "relaxed_in": "r²SCAN", "starting_structure": "a calculated one from the Alexandria database"}, "ground_state": {"method": "r²SCAN", "program": "our DFT code", "energy_above_hull_meV_per_atom": 30, "magnetic_order": "none"}, "notes_on_the_results": {"notes": ["At Ga1, a coarser mesh of k-points changes the gradient by 11%.", "At Ga3, a coarser mesh of k-points changes the gradient by 6%.", "By Löwdin's projections, Ga1's p orbital along the axis of Vzz holds 0.74 electrons, and the two across it 0.67 each on average; Ga2's p orbital along the axis of Vzz holds 0.75 electrons, and the two across it 0.66 each on average; Ga3's p orbital along the axis of Vzz holds 0.76 electrons, and the two across it 0.87 each on average. These counts move charge from anions to cations, so they compare only between sites with like neighbours, and to about 0.03 electron. In our tests an imbalance of under 0.2 electron followed the gradient poorly.", "The gradient at Pd1 and Pd2 is what is left of large parts that cancel. In our repeats of gradients over 0.3 × 10²¹ V/m² that passed our other checks, our DFT code's and VASP's sizes differed by over a quarter at 3 of 36 sites of Pd and 12 of 55 of Pt.", "At Sr, Pd1, Pd2 and Zn, a coarser mesh of k-points may change the gradient by up to a quarter, or by 0.04 × 10²¹ V/m² where it is small."]}, "run_times": {"this_property": ["Our DFT code, r²SCAN single point with electric field gradients, 2 runs (10 atoms): 18 s (968 k-points) and 36 s (1,960 k-points) on 16 vCPUs (AMD EPYC).", "Our DFT code, r²SCAN single point (10 atoms, 432 k-points): 50 s on 4 vCPUs (AMD EPYC).", "Together these used 18 vCPU-minutes."]}}